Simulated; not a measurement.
{"formula": "Ta4FePt", "space_group": "P4/mcc", "property": "relaxed structure and formation energy", "method": {"name": "r²SCAN", "program": "our DFT code", "known_error": "On magnetic metals in our tests, it missed measured formation enthalpies by 0.08 eV per atom and volumes by 2% on average. Its competing phases and elements may have used any of our builds. Put on one zero, their energies agreed within 0.13 meV per atom in nine of ten, but about one magnetic run in fifty ended in another state."}, "notes": ["A learned potential took the relaxation's first steps, and DFT finished it. No distortion of lower symmetry was looked for, except any that an order of spins or orbitals brings, so the crystal may be unstable against one.", "The values with spin–orbit coupling rest on a further run, with no atom moved and the spins started along c. All the others leave it out. In our tests on six compounds, our DFT code and VASP differed by 0.01 eV per atom on average in the coupling's effect on the formation energy.", "The hull is built from a list of measured and predicted phases of these elements, in the same method. Most of those were relaxed by a learned potential and then loosely by DFT, which in a few left the potential's cell as it was.", "In our tests the cohesive energies of 22 transition metals missed by 0.4 eV per atom on average, and a compound carries its elements' errors in proportion.", "The states at the Fermi level are averaged over about 0.1 eV.", "The formation energy is relative to bcc Ta, ferromagnetic bcc Fe and fcc Pt.", "Our list of phases has no other structure of this formula, so none was compared.", "r²SCAN puts the magnetic metals Cr, Fe and Co too low in energy beside many of their compounds, so one that has been made can seem unstable, most of all where that element is among its competing phases. In our tests, the formation energies of CoSb, Co₂P, Zr₂Co, HfCo₂, FeGe, FeSi and Cr₃Si lay about 0.1 to 0.2 eV per atom above measured ones, but those of Pt's alloys with Cr or Fe (CrPt₃, FePt, FePt₃ and Fe₃Pt) lay about as far below.", "r²SCAN can give a metal moments that are too large, or that the real one lacks, and can choose the wrong order."], "structure": {"cell": {"a": 6.263, "c": 5.082}, "sites": [["Ta", "8m", 0.1486, 0.3315, 0], ["Fe", "2a", 0, 0, 0.25], ["Pt", "2c", 0.5, 0.5, 0.25]], "relaxed_in": "r²SCAN", "before_relaxation": {"source": "a calculated one from the Alexandria database", "space_group": "P4/mcc", "cell": {"a": 6.252, "c": 5.16}, "sites": [["Ta", "8m", 0.1463, 0.3279, 0], ["Fe", "2a", 0, 0, 0.25], ["Pt", "2c", 0.5, 0.5, 0.25]]}}, "values": {"formation_energy_eV_per_atom": -0.244, "energy_above_hull_meV_per_atom": 95, "cohesive_energy_eV_per_atom": 7.27, "band_gap_eV": 0.0, "states_at_fermi_level_per_eV_per_atom": 0.82, "unenhanced_sommerfeld_coefficient_mJ_per_K2_per_mol_of_atoms": 1.93, "density_g_per_cm3": 16.24, "volume_Å3_per_atom": 16.61, "magnetic_order": "ferromagnetic", "kind_of_order_is_decided_in_this_method": true, "net_moment_μB_per_formula_unit": 0.76, "formation_energy_with_spin_orbit_eV_per_atom": -0.258, "band_gap_with_spin_orbit_eV": 0.0, "states_at_fermi_level_with_spin_orbit_per_eV_per_atom": 0.86, "dimensions_of_bonding": 3, "is_polar": false, "nearest_neighbours_Å": {"Fe–Fe": 2.54, "Pt–Pt": 2.54, "Ta–Fe": 2.61}, "neighbours": {"Ta": "2 Fe at 2.61 Å, 2 Pt at 2.75 Å and 11 Ta at 2.81 to 3.45 Å", "Fe": "2 Fe at 2.54 Å and 8 Ta at 2.61 Å", "Pt": "2 Pt at 2.54 Å and 8 Ta at 2.75 Å"}, "lowest_mixture_of_other_formulas": [{"formula": "Ta3Pt", "space_group": "Pm-3n", "share_of_atoms": 0.417, "formation_energy_eV_per_atom": -0.46, "structure_is_by_analogy": true}, {"formula": "Ta13Pt3", "space_group": "Pmmm", "share_of_atoms": 0.333, "formation_energy_eV_per_atom": -0.381, "structure_is_from": "our own calculations"}, {"formula": "TaFe2", "space_group": "P6_3/mmc", "share_of_atoms": 0.25, "formation_energy_eV_per_atom": -0.083, "structure_is_from": "the Materials Project"}], "energy_above_that_mixture_meV_per_atom": 95}, "run_times": {"relaxation_and_ground_state": ["The learned potential PET-OMat, first guess at the structure, which DFT may not use (12 atoms): 7 s on 4 vCPUs (AMD EPYC).", "Our DFT code, r²SCAN single point, 8 runs (12 atoms): from 13 s (250 k-points, light settings) to 26 s (250 k-points, spin-polarised, light settings) on 4 vCPUs (AMD EPYC), summing to 2.8 min.", "Our DFT code, r²SCAN single point, 8 runs (spin-polarised): from 14 s (12 atoms, 432 k-points) to 47 s (24 atoms, 216 k-points) on 16 vCPUs, summing to 3.8 min.", "Our DFT code, r²SCAN relaxation, 2 runs (12 atoms, spin-polarised): 18 s (160 k-points, 7 steps) and 19 s (180 k-points, 5 steps) on 16 vCPUs.", "Our DFT code, r²SCAN single point (12 atoms, 250 k-points, spin-polarised, light settings): 2.7 min on 4 vCPUs (AMD EPYC).", "Our DFT code, r²SCAN single point, 5 runs (24 atoms, spin-polarised, light settings): from 38 s (5×5×5 k-mesh) to 3.4 min (128 k-points) on 16 vCPUs, summing to 7.7 min.", "Our DFT code, r²SCAN single point with band energies (12 atoms, 432 k-points, bands at 115 k-points, spin-polarised): 27 s on 16 vCPUs (AMD EPYC).", "Our DFT code, r²SCAN single point with density of states (12 atoms, 108 k-points, 864-point k-mesh for the density of states, spin-polarised): 16 s on 16 vCPUs (Intel Xeon).", "Our DFT code, r²SCAN+SOC single point with density of states (12 atoms, 108 k-points, 864-point k-mesh for the density of states): 43 s on 16 vCPUs (AMD EPYC).", "Together these used 4.0 vCPU-hours."]}}